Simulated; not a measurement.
{"step": "SiH2Cl2* → SiHCl2* + H*", "covered_by": "Pt*, 28 in the cell, or 17.7 a nm²", "face": "PtSi(011)", "about": "Part of a network of reactions for the thermal atomic layer deposition of PtSi on itself. The slab was cut from the crystal at rev-vdW-DF2's lattice (a = 5.657, b = 3.626, c = 5.967 Å), and is 8.2 Å thick, with its lowest 50% of atoms held and Si outermost. In rev-vdW-DF2 it had the lowest surface energy of 37 endings of 9 low-index faces that aren't polar, each in its smallest cell, at chemical potentials midway between those of the film's equilibria with its two neighbouring solids. In rev-vdW-DF2's tests of this slab with Cl, CO and an adatom, a finer k-mesh than the energies' moved an energy of adsorption by up to 0.02 eV (1.4%), and more held layers by 0.11 eV (9.7%), where the percentages are of those energies' mean size.", "method": "Plane-wave PAW DFT in our DFT code. rev-vdW-DF2 made the structures and vibrations, from starts that learned potentials proposed, and r²SCAN+rVV10, optB88-vdW and RPBE are single points on those structures. optB88-vdW is close kin to rev-vdW-DF2, so their agreement shows little. RPBE has no dispersion, so it binds large fragments too weakly, to the slab and to each other. A star marks what is adsorbed. Energies are electronic, with no zero-point energy unless they say so. PET-MAD ran with D3 dispersion. The slab is Pt48Si48, with its lowest 48 atoms held, in a cell of 1.58 nm² by 27.5 Å, with a dipole correction. Its k-mesh is 2×2 shifted for structures and 2×2 shifted for energies, which are extrapolated from a Gaussian smearing of 0.2 eV. Each energy had a search for lower electronic states. rev-vdW-DF2's also tested for a magnet, and the other methods have spin only where it found one. In a bond or a structure the slab's atoms are marked (s) and the layer's (l), and z is from the slab's highest atom under the layer alone. Atoms count as bonded within 1.22 times the sum of their covalent radii plus 0.1 Å, and hollows of different stacking aren't told apart. Wavenumbers are with the slab held still, so by the reduced mass the stretch of a bond to one of its atoms is too low, by up to about half where that atom is much the lighter. The layer is held still too, so the stretch of a heavy atom's bond to one of its light atoms can be several times too low. The layer serves as the surface. Its atoms stay near their places in the lowest arrangement found in which all touch the slab, and none of the slab's moves by over about 1.8 Å. Each energy is taken against that layer alone. Whatever the equation names is added to the whole layer. Whether such a layer would form, or last at a process's temperature, isn't tested here. Each reactant and product is at its lowest found, in a cell of its own with the whole layer. But SiH2Cl2* was sought by landing the free molecule, so a lower form may lie behind a barrier. A path may pass through such a form, and the values still count from the given one.", "the_layer_alone_in_rev-vdW-DF2": {"copies_by_their_bonds": {"Pt to 1 Si": 14, "Pt to 1 Pt and 2 Si": 4, "Pt to 2 Pt and 1 Si": 4, "Pt to 1 Pt and 1 Si": 4, "Pt to 3 Pt and 2 Si": 2}, "contacts_of_bonding_length_between_copies": {"Pt–Pt": 84}, "it_rebuilds_the_face": "It moves atoms of the slab by up to about 1.1 Å."}, "search": "The learned potential PET-MAD began 18 scans and 40 guesses with the bonds half made, and refined the lowest. DFT tried 4 of its lowest paths, and a lower one may exist. Moves between sites are taken to be faster than the step.", "known_errors": ["Against 15 barriers of small molecules on Ru, Rh, Ir and NiAl, derived from measurements (three are those of functionals that match molecular beams, one of them RPBE), the mean absolute error was 0.41 eV (46% of the mean size) in rev-vdW-DF2, 0.50 (55%) in r²SCAN+rVV10, 0.35 (39%) in optB88-vdW and 0.16 (18%) in RPBE. On average rev-vdW-DF2 put the 7 from the gas 0.56 eV (77%) too low, the 5 splittings on the surface 0.29 eV (31%) too low and the 3 recombinations 0.28 eV (22%) too high. In rev-vdW-DF2, 29 differences between them of over 0.2 eV (0.87 on average) were 58% off, and 86% had the right sign. So rev-vdW-DF2 missed our pass mark (0.2 eV and 25%, with differences under 50% off and 85% right in sign). RPBE met it. Trends between faces are barely tested. No measured case had a halogen, a precursor or a large ligand, or was on Mo or a silicide.", "That check is of clean faces. Among spectators only two values were checked, water's binding among O on Ru and CO's barrier to burning among O on Rh (with 0.44 of a layer, against the measured 0.5), and the mean absolute error was 0.18 eV (20% of the mean size) in rev-vdW-DF2, 0.33 (37%) in r²SCAN+rVV10, 0.18 (21%) in optB88-vdW and 0.27 (30%) in RPBE. These are too few for a pass.", "A lower arrangement may exist. A fragment that is no step's reactant has seldom had such a start.", "Of 161 random states and tops on covered faces, a search twice as long from another seed found one lower by over 0.1 eV for 29 (18%), by 1.12 eV at most, and only a higher one for 25. It found one for 1 of the 2 that had none.", "In 14 random cases with no spin in the narrower cells, VASP's r²SCAN+rVV10 gave the saddles' heights over their two ends within 0.008 eV of this program's on average (1.0% of their mean size), and 0.04 eV at worst."], "outcome": "The top is a saddle that was converged on DFT's forces, with a negative curvature along its mode. DFT relaxations from its two sides gave the structures before and after it. Those could stop at 0.05 eV/Å, so either may be a shelf and no true minimum.", "top_above_the_reactants_eV": {"covered": {"rev-vdW-DF2": 0.03, "r²SCAN+rVV10": 0.03, "optB88-vdW": 0.06, "RPBE": 0.04, "range": "0.03 eV, of values near zero (0.03 eV without RPBE)"}, "clean": {"rev-vdW-DF2": 0.33, "r²SCAN+rVV10": 0.31, "optB88-vdW": 0.4, "RPBE": 0.34}}, "top_above_the_free_molecule_eV": {"covered": {"rev-vdW-DF2": -0.62, "r²SCAN+rVV10": -0.8, "optB88-vdW": -0.66, "RPBE": 0.33, "range": "1.13 eV, 188% of their mean size (0.18 eV without RPBE)", "signs": "differ, but only by RPBE's"}, "clean": {"rev-vdW-DF2": -0.03, "r²SCAN+rVV10": -0.1, "optB88-vdW": -0.06, "RPBE": 0.56}}, "top_above_the_products_eV": {"covered": {"rev-vdW-DF2": 1.31, "r²SCAN+rVV10": 1.37, "optB88-vdW": 1.23, "RPBE": 1.28, "range": "0.14 eV, 11% of their mean size (0.14 eV without RPBE)"}, "clean": {"rev-vdW-DF2": 1.65, "r²SCAN+rVV10": 1.91, "optB88-vdW": 1.65, "RPBE": 1.65}}, "reaction_energy_eV": {"covered": {"rev-vdW-DF2": -1.29, "r²SCAN+rVV10": -1.35, "optB88-vdW": -1.17, "RPBE": -1.24, "range": "0.18 eV, 14% of their mean size (0.18 eV without RPBE)", "signs": "agree"}, "clean": {"rev-vdW-DF2": -1.32, "r²SCAN+rVV10": -1.6, "optB88-vdW": -1.26, "RPBE": -1.31}}, "rise_of_the_top_from_the_clean_face_eV": {"rev-vdW-DF2": -0.59, "r²SCAN+rVV10": -0.7, "optB88-vdW": -0.6, "RPBE": -0.23, "range": "0.47 eV, 89% of their mean size (0.11 eV without RPBE)", "signs": "agree"}, "rates": {"about": "By transition-state theory, at kT/h over the highest in free energy of the top and the two sides, with no tunnelling, diffusion or count of equivalent paths. Where two fragments meet, a constant is per site, and is to be multiplied by both coverages. The adsorbate's atoms vibrate harmonically on a rigid slab, with imaginary modes and those under 50 cm⁻¹ raised to that, which understates the entropy of what is loosely bound. They leave out the layer's own vibrations and the entropy of its arrangements.", "°C": [200, 300, 400], "forward": {"rev-vdW-DF2_zero_point_change_to_the_top_eV": -0.02, "rev-vdW-DF2_prefactor_over_the_top_at_300_°C_per_s": "1.6e+12", "log10_rate_constant_per_s": {"rev-vdW-DF2": [12.1, 12.1, 12.1], "r²SCAN+rVV10": [12.1, 12.1, 12.1], "optB88-vdW": [11.7, 11.8, 11.9], "RPBE": [11.9, 12.0, 12.0], "range": [0.4, 0.3, 0.2], "range_without_RPBE": [0.4, 0.3, 0.2]}}, "backward": {"rev-vdW-DF2_zero_point_change_to_the_top_eV": 0.01, "rev-vdW-DF2_prefactor_over_the_top_at_300_°C_per_s": "1.0e+13", "log10_rate_constant_per_s": {"rev-vdW-DF2": [-1.2, 1.3, 3.1], "r²SCAN+rVV10": [-1.8, 0.8, 2.6], "optB88-vdW": [-0.3, 2.1, 3.7], "RPBE": [-0.8, 1.6, 3.3], "range": [1.5, 1.3, 1.1], "range_without_RPBE": [1.5, 1.3, 1.1]}}, "from_the_gas": {"about": "Of an ideal gas that is trapped at every collision, and then either leaves or takes this step, on 15 sites a nm².", "collisions_per_site_and_s_at_10_Pa": [8000.0, 7300.0, 6700.0], "log10_chance_per_collision": {"rev-vdW-DF2": [0.0, 0.0, -0.1], "r²SCAN+rVV10": [0.0, 0.0, 0.0], "optB88-vdW": [0.0, 0.0, 0.0], "RPBE": [-7.6, -6.8, -6.2], "range": [7.6, 6.8, 6.2], "range_without_RPBE": [0.0, 0.0, 0.1]}}}, "in_rev-vdW-DF2": {"apart": {"SiH2Cl2*": "Cl to 1 Pt", "SiHCl2*": "Cl to 1 Pt (×2); Si to 2 Pt", "H*": "H to 2 Pt"}, "along_the_path": {"before": {"eV_against_the_top_on_the_structures_mesh": -0.02, "parting_Si2–H4_Å": 1.52, "bonded": "Cl to 1 Pt"}, "top": {"eV_against_the_top_on_the_structures_mesh": 0.0, "parting_Si2–H4_Å": 1.56, "bonded": "Cl to 1 Pt; Si to 1 Pt; H to 1 Pt"}, "after": {"eV_against_the_top_on_the_structures_mesh": -1.35, "parting_Si2–H4_Å": 3.09, "bonded": "Cl to 1 Pt (×2); Si to 2 Pt; H to 2 Pt"}}, "at_the_top": {"bonds_to_the_slab_Å": {"Cl1–Pt(l)": [2.74], "Si2–Pt(l)": [2.96], "H4–Pt(l)": [1.83]}, "own_bonds_Å": {"Cl1–Si2": 2.09, "Si2–H3": 1.49, "Si2–H4": 1.56, "Si2–Cl5": 2.06}, "bader_charge_e": 0.09, "bader_charges_e": {"Cl1": -0.68, "Si2": 2.63, "H3": -0.61, "H4": -0.53, "Cl5": -0.72}, "work_function_eV": {"the_layer_alone": 5.58, "with_it": 5.21}, "wavenumbers_cm-1": "73i 28 41 55 81 124 177 457 458 531 670 757 1109 1614 2175", "structure_Å": "Cl1 0.00 0.00 4.85; Si2 -1.50 1.41 4.49; H3 -1.65 2.13 5.78; H4 -1.21 2.49 3.40; Cl5 -3.26 0.40 4.13; Pt(l) 0.15 -0.59 2.18; Pt(l) -0.35 2.04 1.84"}}, "notes": ["SiH2Cl2* is bound differently on the clean face (no bond to the slab), so the two faces' values are of unlike states.", "SiH2Cl2* is taken as it lands from the gas, with no full bond from its Si to the slab. A form with one may be much lower, and may be the one in which it lands on another face.", "In RPBE the reactant lies above the free molecule at this structure, so barriers and rates from that state mean little there."], "doubts": ["Some of these results are doubtful; see the notes after them."], "notes_on_the_results": {"doubts": ["In rev-vdW-DF2 1 of 5 starts of SiH2Cl2* didn't stay as they were. The lowest of those became SiHCl2* + H*, 0.99 eV below the given state, which may be short-lived.", "On PET-MAD 50 of 112 starts of SiH2Cl2* broke up, so it may split as it lands. Its state is only the lowest that stayed whole.", "In rev-vdW-DF2 2 of 5 starts of SiHCl2* didn't stay as they were. The lowest of those became SiCl2* + H*, 0.62 eV below the given state, which may be short-lived."]}, "run_times": ["a search for a fragment's layers with the learned potential PET-MAD (128 atoms): 9,086 s on 16 vCPUs (AMD EPYC).", "anneals by molecular dynamics, and relaxations with a learned potential, and not DFT (124 atoms): 121 s on one shared H100.", "relaxations with a learned potential, and not DFT (124 atoms): 1 s on one shared H100.", "rev-vdW-DF2 relaxation of a slab in our DFT code, 4 runs (124 atoms): 258 to 484 s each on 16 vCPUs (AMD EPYC).", "rev-vdW-DF2 single point on a slab in our DFT code, with a search for lower electronic states, 4 runs (124 to 129 atoms): 82 to 1,051 s each on 16 vCPUs (AMD EPYC, Intel Xeon).", "a search for a fragment's poses with the learned potential PET-MAD (129 atoms): 829 s on 16 vCPUs (AMD EPYC).", "a search for a step's saddles with the learned potential PET-MAD (129 atoms): 1,827 s on 16 vCPUs (AMD EPYC).", "rev-vdW-DF2 search for a saddle and its ends in our DFT code, with the learned potential PET-MAD choosing the steps (129 atoms): 5,499 s on 16 vCPUs (Intel Xeon).", "r²SCAN+rVV10 single point on a slab in our DFT code, with a search for lower electronic states, 2 runs (124 to 129 atoms): 414 to 641 s each on 16 vCPUs (Intel Xeon).", "optB88-vdW single point on a slab in our DFT code, with a search for lower electronic states, 2 runs (124 to 129 atoms): 70 to 150 s each on 16 vCPUs (AMD EPYC, Intel Xeon).", "RPBE single point on a slab in our DFT code, with a search for lower electronic states, 2 runs (124 to 129 atoms): 66 to 79 s each on 16 vCPUs (Intel Xeon).", "rev-vdW-DF2 force constants of an adsorbate by finite differences in our DFT code (129 atoms): 1,440 s on 16 vCPUs (Intel Xeon)."]}